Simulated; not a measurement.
{"formula": "SnSb2O6", "space_group": "P-31m", "property": "dielectric response", "method": {"name": "r²SCAN perturbation theory, at 0 K", "program": "dft", "known_error": "In our tests against measurements, in r²SCAN, electronic permittivities of main-group and closed-shell compounds were typically 4% too high (65 crystals), and static ones from 20 to 40 were 16% off (20, mostly measured at room temperature)."}, "notes": ["The indices and the reflectance, at normal incidence, hold well below the gap and above the vibrations, and the polarisability is by Clausius and Mossotti's relation. A single permittivity is a mean over directions, and the single index and the reflectance follow from the mean electronic permittivity. The principal indices are listed lowest first, and the birefringence is their spread.", "Tensors have x along a and y in the plane of a and b, and a Born tensor is that of the atom at its site's listed position, with a row for each direction of the field.", "The listed frequencies are harmonic, at Γ and transverse, with each degenerate set given once. Stability away from Γ wasn't calculated.", "The values leave out spin–orbit coupling.", "The remaining notes are on the crystal's structure and ground state.", "The gap in r²SCAN is typically 20 to 30% too narrow, by our tests."], "values": {"static_permittivity": 36.2, "electronic_permittivity": 4.65, "ionic_permittivity": 31.5, "refractive_index": 2.16, "principal_refractive_indices": [2.156, 2.157, 2.157], "birefringence": 0.001, "reflectance_below_the_gap": 0.134, "electronic_polarisability_Å3_per_formula_unit": 16.9, "static_permittivity_tensor": [[30.7, 0, 0], [0, 30.7, 0], [0, 0, 47.1]], "electronic_permittivity_tensor": [[4.65, 0, 0], [0, 4.65, 0], [0, 0, 4.65]], "born_charges_e": [{"site": "Sn", "mean": 3.85, "tensor": [[3.5, 0, 0], [0, 3.5, 0], [0, 0, 4.55]]}, {"site": "Sb", "mean": 4.63, "tensor": [[5.07, 0, 0], [0, 5.07, 0], [0, 0, 3.75]]}, {"site": "O", "mean": -2.19, "tensor": [[-2.21, 0, -1.02], [0, -2.34, 0], [-0.93, 0, -2.01]]}], "infrared_active_frequencies_cm-1": [62, 68, 212, 297, 436, 508, 533], "permittivity_that_each_adds": [13.8, 13.1, 0.17, 1.39, 1.25, 0.84, 0.93], "other_optical_frequencies_cm-1": [141, 212, 296, 310, 497, 589, 628, 635, 652], "highest_polar_longitudinal_frequency_cm-1": 664}, "structure": {"cell": {"a": 5.313, "c": 5.267}, "sites": [["Sn", "1a", 0, 0, 0], ["Sb", "2d", "1/3", "2/3", 0.5], ["O", "6k", 0.3753, 0, 0.2914]], "relaxed_in": "r²SCAN", "starting_structure": "a calculated one from the Alexandria database"}, "ground_state": {"method": "r²SCAN", "program": "dft", "energy_above_hull_meV_per_atom": 161, "magnetic_order": "none"}, "notes_on_the_results": {"notes": ["Of the 31.5 that the ions add to the mean permittivity, 13.8 comes from the vibration at 62 cm⁻¹ (kinetic energy 73% Sn, 17% Sb and 10% O) and 13.1 from that at 68 cm⁻¹ (72% Sn, 15% O and 13% Sb). The polar vibrations' mean frequency, weighted by what each adds and taken over inverse squares, is 70 cm⁻¹.", "The lowest optical vibration's kinetic energy is 73% Sn, 17% Sb and 10% O, and the highest one's 100% O.", "The structure's symmetry forbids piezoelectricity."]}, "run_times": {"this_property": ["r²SCAN DFPT Γ-point phonons, permittivity and Born charges with their ground state (9 atoms, 5×5×5 k-mesh, further k-points of its own for the field's response): 29 s on 16 vCPUs (Intel Xeon).", "r²SCAN DFPT Γ-point phonons with their ground state (9 atoms, 8×8×8 k-mesh): 48 s on 16 vCPUs (Intel Xeon).", "Together these used 21 vCPU-minutes."]}}